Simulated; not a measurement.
{"formula": "CaIn2F6", "space_group": "C2/c", "property": "Bader charges", "method": {"name": "r²SCAN, with Bader's analysis of the density", "program": "our DFT code", "known_error": "In our tests on over 100 crystals, our DFT code's and VASP's mean charges of an element differed by 0.01 e in the median, and by about 0.3 e at most, in perchlorates, where our DFT code's match a calculation with all the electrons."}, "notes": ["A Bader charge is not an oxidation state: in a salt it's usually smaller, and in an alloy it also counts how the atoms share the space.", "Our own script averages the atoms' charges, and gives any maximum of the density on a bond between two like atoms of a non-metal or metalloid to those atoms.", "The remaining notes are on the crystal's structure and ground state.", "The gap of a halide in r²SCAN is typically 25 to 35% too narrow, by our tests."], "structure": {"cell": {"a": 7.491, "b": 13.956, "c": 5.615, "beta": 119.05}, "sites": [["Ca", "4e", 0, 0.0949, 0.25], ["In", "8f", 0.1176, 0.356, 0.0274], ["F", "8f", 0.1154, 0.1962, 0.0248], ["F", "8f", 0.1803, 0.3401, 0.4349], ["F", "8f", 0.1859, 0.0299, 0.7374]], "relaxed_in": "r²SCAN", "starting_structure": "a calculated one from the Alexandria database"}, "values": {"mean_charges_e": {"Ca": 1.7, "In": 1.54, "F": -0.8}, "mean_basin_volumes_Å3": {"Ca": 11.3, "In": 17.4, "F": 13.7}}, "ground_state": {"method": "r²SCAN", "program": "our DFT code", "energy_above_hull_meV_per_atom": 30, "magnetic_order": "none"}, "run_times": {"this_property": ["Our DFT code, r²SCAN single point with Bader charges (18 atoms, 175 k-points): 9 s on 16 vCPUs (AMD EPYC)."]}}